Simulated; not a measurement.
{"formula": "MgMnTi2O6", "space_group": "R3", "property": "effective masses", "method": {"name": "r²SCAN+U without spin–orbit coupling or phonons, as the bare bands' conductivity masses, averaged over each edge's carriers at 300 K", "program": "The DFT code and BoltzTraP2 26.3.1"}, "notes": ["A carrier's mass is the harmonic mean over directions.", "The distance to the next band is the least at one k-point, among the states within 0.1 eV of the edge.", "The masses are averaged over magnetic domains.", "The moments are held in their order, which a real crystal may have lost at 300 K. Another order, even of nearly the same energy, can halve or double a heavy mass.", "These masses can depend strongly on the U, and with the same U two codes differed by a quarter in one of our tests. Real carriers in such a crystal may hop as small polarons, which are left out.", "The remaining notes are on the crystal's structure and ground state.", "In our tests on oxides of divalent Mn or Ni, the gap in r²SCAN with a U was mostly too narrow, by up to 1.8 eV.", "r²SCAN+U can choose the wrong magnetic order, or give one to a crystal that really has none."], "caution": "Some of these results are doubtful; see the notes after them.", "structure": {"cell": {"a": 5.108, "c": 14.042}, "sites": [["Mg", "3a", 0, 0, 0], ["Mn", "3a", 0, 0, 0.2847], ["Ti", "3a", 0, 0, 0.4978], ["Ti", "3a", 0, 0, 0.7901], ["O", "9b", 0.0157, 0.6499, 0.067], ["O", "9b", 0.0511, 0.3511, 0.5579]], "relaxed_in": "r²SCAN+U (U = 1.7 eV on Mn and 1.4 eV on Ti)", "starting_structure": "a calculated one from the Materials Project"}, "values": {"electron_mass_mₑ": 7.5, "electron_masses_by_direction_mₑ": {"in the ab plane": 5.8, "along c": 18}, "electron_density_of_states_mass_mₑ": 20, "effective_density_of_conduction_states_at_300_K_per_cm3": 2.2e+21, "distance_to_the_next_conduction_band_of_its_spin_eV": 0.01, "hole_mass_mₑ": 6.3, "hole_masses_by_direction_mₑ": {"in the ab plane": 7.1, "along c": 5.1}, "hole_density_of_states_mass_mₑ": 6.9, "effective_density_of_valence_states_at_300_K_per_cm3": 4.5e+20, "distance_to_the_next_valence_band_of_its_spin_eV": 0.04}, "ground_state": {"method": "r²SCAN+U", "program": "dft", "energy_above_hull_meV_per_atom": 3, "magnetic_order": "antiferromagnetic"}, "notes_on_the_results": {"notes": ["The magnetic cell is twice as large as the crystal's primitive cell. That folds the bands, so the next band can be the same one, brought from another wavevector."], "on_the_method": {"known_error": "We have no test on magnets or on bands as narrow as its electrons' and holes', whose masses depend strongly on the functional and the U, and whose real carriers often hop as small polarons."}}, "run_times": {"this_property": ["r²SCAN+U single point with band energies, 6 runs (20 atoms, 216 k-points, spin-polarised): from 51 s (bands at 2 k-points) to 2.2 min (bands at 302 k-points) on 16 vCPUs, summing to 7.7 min.", "BoltzTraP2, band interpolation and Boltzmann transport (20 atoms, 16 bands, 548 irreducible k-points): 15 s on 4 vCPUs (AMD EPYC).", "Together these used 2.1 vCPU-hours."]}}